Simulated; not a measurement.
{"film": "amorphous Ga–Zn oxide (Ga:Zn = 5:1)", "atoms_in_a_cell": {"Ga": 60, "Zn": 12, "O": 102}, "method": "Plane-wave PAW calculations in our DFT code, on periodic amorphous cells of about 72 metal atoms, which a learned potential quenched and r²SCAN relaxed. The other methods are single points there, and the nuclei are at rest. DD-PBE0 has 1/ε∞ of exact exchange, and HISS is a double range-separated hybrid. DD-RSH-CAM has Thomas and Fermi's range here, counting the d shells, which isn't fitted to ε(q) as the published method's is. In the gaps that share is 0.309 and that range 1.29 Å⁻¹, while for ε∞ DD-PBE0's share is 1.11 over r²SCAN's ε∞ of the cell. The structures are from the one k-point (¼, ¼, ¼), and the levels and masses from a 2×2×2 mesh that includes Γ. Permittivities are by perturbation theory, with the field on a shifted 2×2×2 mesh. The middle of the smooth cutoff is at 540 eV, or 510 in the hybrids and 570 in TASK, and the ageing's trials were at 330.", "film's_making": "The film is modelled by 8 cubic, periodic and stoichiometric cells of 174 atoms, with no surface and no hydrogen of their own. A learned potential cooled each from a melt, at 10 K/ps from 1,900 to 700 K, at no pressure. r²SCAN relaxed the cells to zero pressure, though a cube keeps a shear stress of about 1 GPa, and aged them: it put a vacancy (neutral, and +2) or a proton at each O, or a hydride beside each metal atom, relaxed, undid that and relaxed again, and kept any form that was over 0.04 eV lower with no O–O or metal–metal bond. A wider search can still find lower ones. A sputtered or ALD film isn't made so, and its structure may differ.", "definitions": "The gap is from the highest filled level to the lowest empty one. The former is a localised tail state, so it isn't a Tauc gap. An edge's zero is the electrostatic potential within 0.5 Å of the O nuclei, less the free atom's, as a mean. It depends on the PAW datasets, so only changes between films in one method mean anything. Those aren't band offsets, since the zero moves with O's neighbours, as a core level does. The mass is the mean of three at the conduction band's minimum, with no carriers. The ions' part is harmonic and at fixed strain, and one soft mode can raise it greatly, so a film's is its cells' median. A metal atom is bonded to each O within 2.65 Å for In, 2.4 for Ga and 2.5 for Zn. The number of atoms that a state is spread over is the inverse of the sum of their shares' squares. Bragg strength is the mean of the three largest |⟨exp(ik·r)⟩|², and crystal-like atoms are counted by Steinhardt's q₆, each for the more ordered of the cations and the anions. A cell that passed 0.35 or 25% was dropped.", "known_errors": "In one cell of InGaZnO₄, Γ alone gave gaps within 0.05 eV (1.1%) of this mesh's in r²SCAN, TASK, HSE06, PBE0, DD-RSH-CAM and G₀W₀, and finer meshes raised r²SCAN's ε∞ by 0.4%. G₀W₀'s gap there, at Γ, was 21% wider from HSE06 than from r²SCAN. Before any ageing, eight cells of InGaZnO₄ that were three times as large had mean gaps at Γ 11 ± 4% narrower in r²SCAN and 7 ± 2% in HSE06 than eight of this size (with standard errors). So the gap isn't converged in size, probably since a larger cell holds a deeper tail state. In r²SCAN those cells were 1.3 ± 0.8% denser, and their mean bonds 0.1 to 0.2% longer. For ten cells drawn at random across the films, r²SCAN in VASP (at 600 eV, with its own PAW datasets) gave gaps at Γ 1.2 to 2.7% narrower than our DFT code's, and pressures of 0.8 to 1.1 GPa, which our DFT code's stiffnesses turn into 0.8 to 1.2% more volume. With harder datasets, at 750 eV and Γ alone, one of them had −0.6 GPa.", "lab_check": "Against measured films, r²SCAN's densities of InGaZnO₄, In₂O₃ and Ga₂O₃ were 2.3% off and the peaks of six bond lengths 0.9% (root mean squares), within our bars of 5 and 2%. Ten measured gaps, of eight compositions from In:Ga:Zn 1:0:1 to Ga₂O₃, were compared with the nearest of ours. On average HSE06's were 21% too narrow, which misses our bar of 15%, r²SCAN's 56%, TASK's 25% and those of G₀W₀ on r²SCAN 6%, while HISS's were 8% too wide, DD-PBE0's 9% and DD-RSH-CAM's 34%. A measured gap is an extrapolated onset, which leaves out the tail states that set these. HSE06's changes with composition were off by 18% of the measured changes (0.14 eV), within our bar of 50%. With no bar set, for InGaZnO₄ and Ga₂O₃ the root of DD-PBE0's ε∞ was 3 to 5% under the refractive index at 620 to 980 nm, and that ε∞ with the ions' part was 1 and 10% over the static permittivity. The masses and edges weren't checked.", "cell": 2, "structure_in_r²SCAN": {"cube's_side_Å": 12.8936, "positions_Å": ["Ga 6.359 2.231 10.410", "Ga 10.340 7.052 12.840", "Ga 5.827 9.381 10.287", "Ga 12.327 0.914 9.844", "Ga 2.472 9.322 1.998", "Ga 4.854 12.370 1.426", "Ga 6.289 12.193 9.017", "Ga 12.132 10.498 5.708", "Ga 5.763 6.805 3.106", "Ga 11.216 4.765 7.035", "Ga 8.879 6.823 7.729", "Ga 0.531 3.363 12.087", "Ga 6.868 4.260 7.760", "Ga 8.486 10.164 2.705", "Ga 7.477 1.175 0.251", "Ga 3.604 2.692 6.125", "Ga 10.942 9.397 10.377", "Ga 5.055 4.883 10.431", "Ga 4.746 0.368 3.990", "Ga 7.854 0.166 3.321", "Ga 4.890 5.383 5.479", "Ga 7.173 11.668 5.953", "Ga 4.791 7.039 8.221", "Ga 0.669 8.049 4.610", "Ga 4.713 9.945 7.261", "Ga 8.076 1.303 8.034", "Ga 0.877 11.473 8.512", "Ga 5.323 5.061 0.619", "Ga 11.649 8.087 7.448", "Ga 12.161 2.216 1.883", "Ga 1.717 12.284 11.684", "Ga 3.745 12.713 7.048", "Ga 1.978 8.635 7.476", "Ga 0.217 11.905 1.753", "Ga 0.206 6.372 11.829", "Ga 1.506 5.228 6.436", "Ga 12.846 6.316 1.845", "Ga 9.398 12.344 10.549", "Ga 6.444 2.467 5.256", "Ga 8.630 10.118 8.523", "Ga 9.362 2.193 5.712", "Ga 2.166 4.547 1.003", "Ga 7.189 3.279 2.359", "Ga 10.433 5.028 10.203", "Ga 0.437 3.838 9.194", "Ga 10.461 7.552 2.983", "Ga 3.765 9.960 12.115", "Ga 2.535 6.291 3.572", "Ga 11.003 0.311 3.964", "Ga 8.453 9.819 12.333", "Ga 1.171 1.437 7.343", "Ga 6.565 7.824 5.479", "Ga 0.977 1.202 4.161", "Ga 4.680 12.637 11.538", "Ga 0.988 9.253 10.608", "Ga 12.263 9.376 0.622", "Ga 10.391 2.158 11.994", "Ga 9.980 4.696 2.259", "Ga 9.148 9.561 5.483", "Ga 2.087 6.181 9.608", "Zn 3.399 1.867 9.514", "Zn 3.547 7.150 12.196", "Zn 11.145 12.775 6.993", "Zn 8.486 7.378 10.595", "Zn 2.296 1.335 1.344", "Zn 7.210 7.616 0.316", "Zn 10.119 12.314 0.819", "Zn 8.395 5.165 4.950", "Zn 11.904 3.458 4.650", "Zn 8.098 4.428 12.295", "Zn 2.248 11.093 4.442", "Zn 5.184 10.226 3.927", "O 7.746 2.509 6.555", "O 10.040 10.856 9.588", "O 1.948 7.952 3.120", "O 11.228 3.473 2.866", "O 7.298 2.886 8.953", "O 5.447 8.732 8.508", "O 12.156 1.493 4.884", "O 11.591 0.474 2.225", "O 10.890 9.173 6.129", "O 4.040 1.574 7.533", "O 3.447 10.374 3.127", "O 9.732 1.099 7.184", "O 12.348 11.275 7.384", "O 6.036 8.482 3.809", "O 12.248 7.236 3.472", "O 0.003 2.498 10.532", "O 1.720 6.547 5.195", "O 8.207 8.058 6.185", "O 1.028 12.392 3.471", "O 0.477 12.312 10.157", "O 7.259 1.435 2.084", "O 7.172 8.689 11.457", "O 1.086 0.033 0.409", "O 4.638 11.560 8.163", "O 1.496 9.786 8.889", "O 1.378 7.457 10.819", "O 0.895 4.854 10.718", "O 11.909 8.479 9.175", "O 10.203 3.839 5.744", "O 8.000 10.804 4.442", "O 2.093 2.923 0.153", "O 3.749 11.659 0.171", "O 5.562 3.759 1.791", "O 9.338 1.110 0.165", "O 8.836 11.917 2.253", "O 4.696 2.126 4.715", "O 4.263 5.858 3.743", "O 3.039 0.506 10.989", "O 3.718 12.322 5.242", "O 0.638 9.908 4.728", "O 8.985 5.867 9.474", "O 3.097 9.639 6.486", "O 0.875 10.119 1.553", "O 9.349 1.101 4.210", "O 12.780 4.394 6.080", "O 8.100 0.335 9.648", "O 3.167 4.482 6.026", "O 1.954 12.639 7.588", "O 5.099 7.025 6.389", "O 10.671 6.527 7.135", "O 11.481 4.270 8.813", "O 0.420 8.074 6.660", "O 5.625 3.919 6.365", "O 1.880 1.865 5.664", "O 1.414 5.250 2.566", "O 9.557 8.990 3.684", "O 3.406 8.706 0.572", "O 9.788 8.668 11.619", "O 12.384 1.139 8.013", "O 1.795 2.711 8.515", "O 8.890 8.347 8.811", "O 0.492 5.024 0.253", "O 7.584 3.440 4.139", "O 6.859 12.868 7.377", "O 8.039 5.395 6.918", "O 7.112 10.599 9.428", "O 3.557 5.611 0.564", "O 1.130 5.372 8.227", "O 0.980 2.235 2.621", "O 7.869 9.360 1.143", "O 8.919 11.539 12.127", "O 9.516 5.986 3.523", "O 9.785 3.748 11.353", "O 4.394 8.474 11.086", "O 11.054 5.862 1.331", "O 5.786 11.899 2.938", "O 11.300 6.284 11.361", "O 0.191 7.568 0.463", "O 2.948 7.251 8.277", "O 5.751 5.544 8.805", "O 5.888 10.246 5.881", "O 11.571 11.102 0.999", "O 6.026 6.637 1.365", "O 7.213 2.564 11.977", "O 8.682 10.828 6.860", "O 8.553 4.023 1.353", "O 6.635 6.063 4.577", "O 5.533 0.605 10.077", "O 11.938 2.557 0.101", "O 12.349 9.623 11.577", "O 11.011 11.814 5.114", "O 10.733 0.755 10.738", "O 6.700 0.451 4.792", "O 10.666 8.394 1.251", "O 2.078 10.471 11.470", "O 5.953 0.139 0.023", "O 8.626 6.425 12.503", "O 3.836 0.726 2.350", "O 5.038 10.914 10.991", "O 6.165 5.174 11.871", "O 3.557 5.846 10.616", "O 4.724 3.111 10.262"], "greatest_shear_stress_from_being_held_cubic_GPa": 1.7}, "network_in_r²SCAN": {"percent_of_atoms_by_their_number_of_bonds": {"Ga": {"4": 63, "5": 37}, "Zn": {"4": 67, "5": 33}, "O": {"2": 3, "3": 86, "4": 11}}, "bonds'_quartiles_Å": {"Ga–O": [1.845, 1.87, 1.914], "Zn–O": [1.965, 2.032, 2.07]}, "percent_of_linked_polyhedra_that_share": {"a corner": 89, "an edge": 11, "a face": 0}, "radius_of_a_cell's_widest_void_to_the_nuclei_Å": 2.5, "Bragg_strength": 0.14, "percent_of_crystal-like_atoms": 1, "mean_Bader_charges_e": {"Ga": 1.97, "Zn": 1.36, "O": -1.32}}, "edge_states_in_HSE06": {"highest_filled": {"atoms_that_it_is_spread_over": 7, "percent_on": {"Ga": 6, "Zn": 10, "O": 84}}, "lowest_empty": {"atoms_that_it_is_spread_over": 164, "percent_on": {"Ga": 38, "Zn": 9, "O": 53}}}, "warnings_on_these_values": ["permittivities: soft_polar_mode"], "values": {"gap, in eV": {"r²SCAN": 2.14, "TASK": 3.29, "HSE06": 3.33, "HISS": 4.25, "DD-PBE0": 4.63, "DD-RSH-CAM": 5.4, "G₀W₀ on r²SCAN": 4.16}, "valence edge against a reference at the O atoms, in eV": {"r²SCAN": -10.06, "TASK": -10.53, "HSE06": -10.89, "HISS": -11.86, "DD-PBE0": -11.72, "DD-RSH-CAM": -12.49}, "conduction edge against a reference at the O atoms, in eV": {"r²SCAN": -7.92, "TASK": -7.23, "HSE06": -7.56, "HISS": -7.6, "DD-PBE0": -7.1, "DD-RSH-CAM": -7.08}, "electron's effective mass, in m₀": {"r²SCAN": 0.288, "TASK": 0.339, "HSE06": 0.304}, "optical permittivity ε∞": {"r²SCAN": 3.5, "DD-PBE0": 3.18}, "ions' part of the static permittivity": {"r²SCAN": 7.8}, "density, in g/cm³": {"r²SCAN": 5.11}, "mean Ga–O bond, in Å": {"r²SCAN": 1.89}, "mean Zn–O bond, in Å": {"r²SCAN": 2.026}, "mean number of bonds of Ga": {"r²SCAN": 4.37}, "mean number of bonds of Zn": {"r²SCAN": 4.33}, "mean number of bonds of O": {"r²SCAN": 3.08}}, "ageing_in_r²SCAN": {"trials": 461, "of_which_lowered_the_cell": 2, "lower_forms_taken": 2, "each_cell's_fall_in_energy_eV": [0.28], "like_trials_afterwards_at_random_sites": 24, "falls_of_over_0.04_eV_in_those": []}, "note_on_the_runs": "A run of the ageing, or of its test, holds dozens to hundreds of relaxations, of which only the longest gives the steps and atoms below. A figure in a warning there is one run's.", "run_times": ["anneals by molecular dynamics, and relaxations with a learned potential, and not DFT, 7 runs (174 atoms): 143 to 1,041 s each on one shared H100.", "r²SCAN relaxation of the atoms and the volume, in our DFT code (174 atoms): 39 s on 16 vCPUs (AMD EPYC).", "r²SCAN relaxations that age the cell, in our DFT code, 2 runs (173 to 175 atoms): 224 to 1,212 s each on one H200.", "r²SCAN relaxation of the atoms and the volume, in our DFT code (174 atoms): 8 s on one H200.", "permittivities by perturbation theory, in r²SCAN and then DD-PBE0, in our DFT code (174 atoms): 170 s on one H200.", "single points in r²SCAN, TASK, HSE06, HISS, DD-PBE0, DD-RSH-CAM, with the search for lower states, in our DFT code (174 atoms): 181 s on one H200.", "G₀W₀ on r²SCAN, in our DFT code (174 atoms): 38 s on one H200.", "effective masses by perturbation theory, in r²SCAN, TASK and HSE06, in our DFT code (174 atoms): 21 s on one H200.", "r²SCAN relaxations that test the cell's ageing, in our DFT code (173 atoms): 82 s on one H200."]}